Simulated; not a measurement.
{"formula": "C28H34N4", "space_group": "P-1", "property": "spin–orbit splittings at the band edges", "method": {"name": "r²SCAN with spin–orbit coupling", "program": "dft", "known_error": "In our tests on 11 semiconductors with no atom heavier than tellurium, r²SCAN's split-off energies were typically 5% under the measured ones (in Carrier and Wei, arXiv:cond-mat/0403409), while its gaps are usually too narrow, and its spin splittings have had only one test against measurement (Sakano et al., arXiv:1205.3005)."}, "notes": ["The bands, and so the gap, were made self-consistent with spin–orbit coupling, with no atom moved.", "The crystal has an inversion, which with time reversal keeps every level twofold, so no band's spins are split.", "Coordinates of k are in the reciprocal axes of the conventional cell.", "The remaining notes are on the crystal's structure and ground state.", "In a crystal of molecules, the gap in r²SCAN+rVV10 was typically 35 to 45% narrower than by G₀W₀ in our tests."], "structure": {"cell": {"a": 7.024, "b": 8.627, "c": 9.593, "alpha": 81.8, "beta": 84.3, "gamma": 76.01}, "sites": [["C", "2i", -0.016, 0.212, 0.023], ["C", "2i", 0.1523, 0.2938, 0.0266], ["C", "2i", 0.173, 0.3281, 0.176], ["C", "2i", 0.1781, 0.7052, 0.4014], ["C", "2i", 0.1831, 0.8648, 0.3881], ["C", "2i", 0.2445, 0.4355, 0.5424], ["C", "2i", 0.2474, 0.6003, 0.5218], ["C", "2i", 0.2615, 0.9247, 0.4932], ["C", "2i", 0.3097, 0.3431, 0.6639], ["C", "2i", 0.3236, 0.6613, 0.6295], ["C", "2i", 0.3303, 0.8253, 0.6115], ["C", "2i", 0.3827, 0.4142, 0.7654], ["C", "2i", 0.4411, 0.0639, 0.0448], ["C", "2i", 0.4613, 0.3113, 0.8971], ["H", "2i", 0.0321, 0.8063, 0.0852], ["H", "2i", 0.0098, 0.0943, 0.0869], ["H", "2i", 0.0398, 0.4111, 0.2129], ["H", "2i", 0.1539, 0.7153, 0.935], ["H", "2i", 0.1166, 0.4096, 0.9599], ["H", "2i", 0.1201, 0.6572, 0.3203], ["H", "2i", 0.1246, 0.9458, 0.2973], ["H", "2i", 0.1902, 0.3848, 0.4612], ["H", "2i", 0.1912, 0.2176, 0.2504], ["H", "2i", 0.2662, 0.0508, 0.4809], ["H", "2i", 0.2991, 0.3802, 0.1807], ["H", "2i", 0.3079, 0.2167, 0.6855], ["H", "2i", 0.3344, 0.0128, 0.1158], ["H", "2i", 0.3906, 0.8698, 0.6935], ["H", "2i", 0.394, 0.7623, 0.1323], ["H", "2i", 0.4578, 0.9057, 0.8882], ["H", "2i", 0.4857, 0.3893, 0.9716], ["N", "2i", 0.3352, 0.2044, 0.958], ["N", "2i", 0.3901, 0.567, 0.7492]], "relaxed_in": "r²SCAN+rVV10", "starting_structure": "a measured one from the Crystallography Open Database"}, "values": {"r²SCAN_gap_without_the_coupling_eV": 2.5, "r²SCAN_gap_with_the_coupling_eV": 2.5, "valence_top_at": "zone-boundary point k = (0.5, 0.5, 0)", "conduction_bottom_at": "zone-boundary point k = (0.5, 0.5, 0)", "valence_spin_splitting_meV": 0, "valence_spin_splitting_coefficient_α_eV_Å": 0, "conduction_spin_splitting_meV": 0, "conduction_spin_splitting_coefficient_α_eV_Å": 0}, "ground_state": {"method": "r²SCAN+rVV10", "program": "dft", "energy_above_hull_meV_per_atom": 139, "magnetic_order": "none"}, "notes_on_the_results": {"notes": ["Without the coupling, neither edge is a threefold level that lies clear of the other bands, so no split-off energy is given.", "The remaining notes are on the crystal's structure and ground state.", "Its volume ends 5% smaller than in the measured structure from which it began. The calculation leaves out thermal and zero-point expansion."]}, "run_times": {"this_property": ["r²SCAN single point, 2 runs (66 atoms): 8 s (18 k-points) and 19 s (80 k-points) on 16 vCPUs (AMD EPYC).", "r²SCAN single point with band energies, 3 runs (66 atoms, 18 k-points): from 16 s (bands at 30 k-points) to 27 s (bands at 94 k-points) on 16 vCPUs (AMD EPYC), summing to 62 s.", "r²SCAN+SOC single point with band energies (66 atoms, 18 k-points, with a search for the band edges over many further k-points): 23 s on 16 vCPUs (AMD EPYC).", "Together these used 30 vCPU-minutes."]}}